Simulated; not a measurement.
{"series": "The ions of Rh(PF3)ₙ, in the gas", "what_changes": "the number of PF3 ligands, n", "about": "These values are gathered from the members' own records, and the series may have further members that aren't given here. A pair of members is compared in the methods that have both. The methods disagree on it if two put it in opposite orders, each by more than any stated margin, and it's otherwise too close to tell if one is within that margin. Signs are counted likewise. A percentage is null where the mean size is within the margin. Agreement between methods doesn't show that they're right.", "quantities": [{"quantity": "the vertical ionisation energy, in eV", "methods_and_checks": ["Single points in PySCF, in a triple-zeta basis with diffuse functions (quadruple zeta for CCSD(T)), on ωB97X-D3(BJ) structures, with a shared spin–orbit shift and, unless the value is vertical, zero-point energy. A member may never have been made. The check that follows covers only the members that are marked as within it. On 24 measured vertical ionisation energies of transition metals' compounds (d⁰ and d¹⁰ halides and oxides, metallocenes and two carbonyls), ωB97M-V is off by a mean of 0.22 eV (2.3%), which passes the limit of 5% that was set beforehand, as do its trends."], "members": [{"member": "Rh(PF3)", "ωB97M-V": 8.14, "PBE0-D3(BJ)": 8.07, "r²SCAN-D4": 8.03, "B2GP-PLYP-D3(BJ)": 8.3, "CCSD(T)": 8.22}, {"member": "Rh(PF3)2", "note": "In ωB97M-V, Rh(PF3)2⁺ at the neutral's structure is a mixture of spins (⟨S²⟩ is 0.19, against 0.00 for a pure singlet), and no energy is corrected for that.", "ωB97M-V": 8.14, "PBE0-D3(BJ)": 8.19, "r²SCAN-D4": 8.13, "B2GP-PLYP-D3(BJ)": 8.44}, {"member": "Rh(PF3)3", "ωB97M-V": 8.29, "PBE0-D3(BJ)": 8.32, "r²SCAN-D4": 8.23, "B2GP-PLYP-D3(BJ)": 8.46}, {"member": "Rh(PF3)4", "ωB97M-V": 8.13, "PBE0-D3(BJ)": 8.12, "r²SCAN-D4": 8.04, "B2GP-PLYP-D3(BJ)": 8.27}], "agreement": {"margin": 0.05, "all methods": {"on_each_member's_sign": {"agree": 4, "disagree": 0}, "on_each_pair's_order": {"agree": 2, "disagree": 0, "too_close_to_tell": 4}}, "PBE0-D3(BJ) against ωB97M-V": {"on_each_member's_sign": {"agree": 4, "disagree": 0}, "on_each_pair's_order": {"agree": 3, "disagree": 0, "too_close_to_tell": 3}, "mean_difference": 0.0, "mean_absolute_difference_as_percent_of_the_mean_size": 0.5, "mean_absolute_difference_in_changes_between_members_as_percent_of_their_mean_size": 83.3}, "r²SCAN-D4 against ωB97M-V": {"on_each_member's_sign": {"agree": 4, "disagree": 0}, "on_each_pair's_order": {"agree": 3, "disagree": 0, "too_close_to_tell": 3}, "mean_difference": -0.0675, "mean_absolute_difference_as_percent_of_the_mean_size": 0.8, "mean_absolute_difference_in_changes_between_members_as_percent_of_their_mean_size": 68.8}, "B2GP-PLYP-D3(BJ) against ωB97M-V": {"on_each_member's_sign": {"agree": 4, "disagree": 0}, "on_each_pair's_order": {"agree": 2, "disagree": 0, "too_close_to_tell": 4}, "mean_difference": 0.192, "mean_absolute_difference_as_percent_of_the_mean_size": 2.4, "mean_absolute_difference_in_changes_between_members_as_percent_of_their_mean_size": 102.1}}}, {"quantity": "the adiabatic ionisation energy, in eV", "methods_and_checks": ["Single points in PySCF, in a triple-zeta basis with diffuse functions (quadruple zeta for CCSD(T)), on ωB97X-D3(BJ) structures, with a shared spin–orbit shift and, unless the value is vertical, zero-point energy. A member may never have been made. Each ion has the lowest form that any start reached. Other isomers weren't searched for, and may lie lower. The check that follows covers only the members that are marked as within it. On 23 measured adiabatic ionisation energies of transition metals' compounds (small oxides, carbonyls, Cp compounds and three monofluorides), ωB97M-V is off by a mean of 0.22 eV (2.9%), which passes the limit of 5% that was set beforehand, as do its trends."], "members": [{"member": "Rh(PF3)", "ωB97M-V": 7.76, "PBE0-D3(BJ)": 7.72, "r²SCAN-D4": 7.77, "B2GP-PLYP-D3(BJ)": 7.94, "CCSD(T)": 7.85}, {"member": "Rh(PF3)2", "ωB97M-V": 7.5, "PBE0-D3(BJ)": 7.52, "r²SCAN-D4": 7.49, "B2GP-PLYP-D3(BJ)": 7.56}, {"member": "Rh(PF3)3", "ωB97M-V": 7.32, "PBE0-D3(BJ)": 7.35, "r²SCAN-D4": 7.38, "B2GP-PLYP-D3(BJ)": 7.41}, {"member": "Rh(PF3)4", "ωB97M-V": 6.82, "PBE0-D3(BJ)": 6.89, "r²SCAN-D4": 6.94, "B2GP-PLYP-D3(BJ)": 6.95}], "agreement": {"margin": 0.05, "all methods": {"on_each_member's_sign": {"agree": 4, "disagree": 0}, "on_each_pair's_order": {"agree": 6, "disagree": 0}}, "PBE0-D3(BJ) against ωB97M-V": {"on_each_member's_sign": {"agree": 4, "disagree": 0}, "on_each_pair's_order": {"agree": 6, "disagree": 0}, "mean_difference": 0.02, "mean_absolute_difference_as_percent_of_the_mean_size": 0.5, "mean_absolute_difference_in_changes_between_members_as_percent_of_their_mean_size": 11.3}, "r²SCAN-D4 against ωB97M-V": {"on_each_member's_sign": {"agree": 4, "disagree": 0}, "on_each_pair's_order": {"agree": 6, "disagree": 0}, "mean_difference": 0.045, "mean_absolute_difference_as_percent_of_the_mean_size": 0.7, "mean_absolute_difference_in_changes_between_members_as_percent_of_their_mean_size": 14.7}, "B2GP-PLYP-D3(BJ) against ωB97M-V": {"on_each_member's_sign": {"agree": 4, "disagree": 0}, "on_each_pair's_order": {"agree": 6, "disagree": 0}, "mean_difference": 0.115, "mean_absolute_difference_as_percent_of_the_mean_size": 1.6, "mean_absolute_difference_in_changes_between_members_as_percent_of_their_mean_size": 13.3}}}, {"quantity": "the adiabatic electron affinity, in eV", "methods_and_checks": ["Single points in PySCF, in a triple-zeta basis with diffuse functions (quadruple zeta for CCSD(T)), on ωB97X-D3(BJ) structures, with a shared spin–orbit shift and, unless the value is vertical, zero-point energy. A member may never have been made. Each ion has the lowest form that any start reached. Other isomers weren't searched for, and may lie lower. The check that follows covers only the members that are marked as within it. On 36 measured adiabatic electron affinities of transition metals' compounds (mostly oxides and carbonyls, with only two halides), ωB97M-V is off by a mean of 0.20 eV (9.8%), which passes the limit of 12% that was set beforehand, as do its trends."], "members": [{"member": "Rh(PF3)", "note": "ωB97M-V is 0.44 eV from CCSD(T) for this value, so the main value is unsure.", "ωB97M-V": 1.11, "PBE0-D3(BJ)": 1.28, "r²SCAN-D4": 1.49, "B2GP-PLYP-D3(BJ)": 1.7, "CCSD(T)": 1.55}, {"member": "Rh(PF3)2", "ωB97M-V": 2.42, "PBE0-D3(BJ)": 2.43, "r²SCAN-D4": 2.53, "B2GP-PLYP-D3(BJ)": 2.85}, {"member": "Rh(PF3)3", "ωB97M-V": 3.15, "PBE0-D3(BJ)": 3.12, "r²SCAN-D4": 3.19, "B2GP-PLYP-D3(BJ)": 3.5}, {"member": "Rh(PF3)4", "ωB97M-V": 3.88, "PBE0-D3(BJ)": 3.78, "r²SCAN-D4": 3.8, "B2GP-PLYP-D3(BJ)": 4.14}], "agreement": {"margin": 0.05, "all methods": {"on_each_member's_sign": {"agree": 4, "disagree": 0}, "on_each_pair's_order": {"agree": 6, "disagree": 0}}, "PBE0-D3(BJ) against ωB97M-V": {"on_each_member's_sign": {"agree": 4, "disagree": 0}, "on_each_pair's_order": {"agree": 6, "disagree": 0}, "mean_difference": 0.0125, "mean_absolute_difference_as_percent_of_the_mean_size": 2.9, "mean_absolute_difference_in_changes_between_members_as_percent_of_their_mean_size": 9.4}, "r²SCAN-D4 against ωB97M-V": {"on_each_member's_sign": {"agree": 4, "disagree": 0}, "on_each_pair's_order": {"agree": 6, "disagree": 0}, "mean_difference": 0.112, "mean_absolute_difference_as_percent_of_the_mean_size": 5.8, "mean_absolute_difference_in_changes_between_members_as_percent_of_their_mean_size": 16.0}, "B2GP-PLYP-D3(BJ) against ωB97M-V": {"on_each_member's_sign": {"agree": 4, "disagree": 0}, "on_each_pair's_order": {"agree": 6, "disagree": 0}, "mean_difference": 0.407, "mean_absolute_difference_as_percent_of_the_mean_size": 15.4, "mean_absolute_difference_in_changes_between_members_as_percent_of_their_mean_size": 11.8}}}, {"quantity": "the peak of the total cross section for ionisation by electrons, in Å²", "methods_and_checks": ["The binary-encounter-Bethe (BEB) model, on PySCF's Hartree–Fock orbitals with its threshold moved to DFT's ionisation energy, or on G₀W₀'s levels from ωB97X-D3(BJ). Both have core potentials beyond Ne. On 1 measured peak cross section of a transition metal's compound, BEB on Hartree–Fock's levels is off by 0.30 Å² (2.0%), but that is too few to judge."], "members": [{"member": "Rh(PF3)", "BEB on Hartree–Fock's levels": 11.0, "BEB on G₀W₀'s levels": 13.3}, {"member": "Rh(PF3)2", "BEB on Hartree–Fock's levels": 15.3, "BEB on G₀W₀'s levels": 18.8}, {"member": "Rh(PF3)3", "BEB on Hartree–Fock's levels": 19.4, "BEB on G₀W₀'s levels": 23.9}, {"member": "Rh(PF3)4", "BEB on Hartree–Fock's levels": 23.6, "BEB on G₀W₀'s levels": 29.1}], "agreement": {"BEB on G₀W₀'s levels against BEB on Hartree–Fock's levels": {"on_each_member's_sign": {"agree": 4, "disagree": 0}, "on_each_pair's_order": {"agree": 6, "disagree": 0}, "mean_difference": 3.95, "mean_absolute_difference_as_percent_of_the_mean_size": 22.8, "mean_absolute_difference_in_changes_between_members_as_percent_of_their_mean_size": 25.3}}}, {"quantity": "the mean static electronic polarisability, in Å³", "methods_and_checks": ["ωB97M-V without its VV10 term, in PySCF, with all electrons in x2c-TZVPPall and diffuse functions. The polarisability is the electronic part alone, from the dipole in small static fields. The check that follows covers only the members that are marked as within it. On 16 measured polarisabilities (of hydrides, halides, three metallocenes and OsO4), ωB97M-V is off by a mean of 0.31 Å³ (3.6%), which passes the limit of 6% that was set beforehand, as do its trends."], "members": [{"member": "Rh(PF3)", "ωB97M-V": 8.91}, {"member": "Rh(PF3)2", "ωB97M-V": 12.5}, {"member": "Rh(PF3)3", "ωB97M-V": 16.3}, {"member": "Rh(PF3)4", "ωB97M-V": 19.9}]}]}